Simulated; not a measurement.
{"formula": "Pr2H2I3Br", "space_group": "P3m1", "property": "relaxed structure and formation energy", "method": {"name": "r²SCAN+rVV10", "program": "our DFT code", "known_error": "On layered crystals in our tests, it missed measured formation enthalpies by 0.08 eV per atom and volumes by 1.9% on average. Its competing phases and elements may have used any of our builds. Put on one zero, their energies agreed within 0.13 meV per atom in nine of ten, but about one magnetic run in fifty ended in another state."}, "notes": ["A learned potential took the relaxation's first steps, and DFT finished it. No distortion of lower symmetry was looked for, except any that an order of spins or orbitals brings, so the crystal may be unstable against one.", "The values with spin–orbit coupling rest on a further run, with no atom moved. All the others leave it out. In our tests on six compounds, our DFT code and VASP differed by 0.01 eV per atom on average in the coupling's effect on the formation energy.", "The hull is built from a list of measured and predicted phases of these elements, in the same method. Most of those were relaxed by a learned potential and then loosely by DFT, which in a few left the potential's cell as it was.", "The formation energy leaves out zero-point energy, which matters with so much hydrogen.", "A label such as Pr1 counts that element's sites, in the structure's order.", "Our list of phases has no other structure of this formula, so none was compared.", "Pr is calculated as trivalent, with its 4f electrons held in the core, so their moment and levels are left out. Its PAW file is pslibrary's, regenerated with an added f projector that was set by agreement with VASP.", "Holding 4f in the core leaves false steps in formation energy from one lanthanide to the next. The energy above the hull mostly cancels these steps. A frozen 4f shell overstates the lanthanides' contraction. In our r²SCAN tests against measured cells, insulators' volumes were typically 2% too large with Pr or Nd and 1 to 2% too small with Dy to Tm, against 0.5% too large with Y, La or Lu.", "The gap in r²SCAN+rVV10 is usually too narrow, but the 4f levels that are left out, above all Pr's and Tb's, can really lie inside a wide gap, and make the real one narrower still.", "With spin–orbit coupling a gap in r²SCAN+rVV10 is usually too narrow, so it needn't be nearer the real one than the gap without.", "Its values with spin–orbit coupling are our DFT code's without it, plus the changes that VASP finds in r²SCAN, since our DFT code can't add it with our PAW files that hold 4f electrons in the core."], "structure": {"cell": {"a": 4.119, "c": 15.178}, "sites": [["Pr", "1a", 0, 0, 0], ["Pr", "1a", 0, 0, 0.4842], ["H", "1b", "1/3", "2/3", 0.4863], ["H", "1c", "2/3", "1/3", 0.9999], ["I", "1b", "1/3", "2/3", 0.1439], ["I", "1b", "1/3", "2/3", 0.8559], ["I", "1c", "2/3", "1/3", 0.6288], ["Br", "1c", "2/3", "1/3", 0.3584]], "relaxed_in": "r²SCAN+rVV10", "before_relaxation": {"source": "a calculated one from the Open Quantum Materials Database", "space_group": "P3m1", "cell": {"a": 4.142, "c": 15.787}, "sites": [["Pr", "1a", 0, 0, 0], ["Pr", "1a", 0, 0, 0.491], ["H", "1b", "1/3", "2/3", 0.4936], ["H", "1c", "2/3", "1/3", 0.9998], ["I", "1b", "1/3", "2/3", 0.1381], ["I", "1b", "1/3", "2/3", 0.862], ["I", "1c", "2/3", "1/3", 0.6291], ["Br", "1c", "2/3", "1/3", 0.3699]]}}, "values": {"formation_energy_eV_per_atom": -1.52, "energy_above_hull_meV_per_atom": 3, "band_gap_eV": 3.37, "gap_is_direct": false, "least_direct_gap_eV": 3.55, "density_g_per_cm3": 5.54, "volume_Å3_per_atom": 27.87, "magnetic_order_without_4f_moments": "none", "formation_energy_with_spin_orbit_eV_per_atom": -1.506, "band_gap_with_spin_orbit_eV": 3.2, "least_direct_gap_with_spin_orbit_eV": 3.39, "dimensions_of_bonding": 2, "is_polar": true, "nearest_neighbours_Å": {"Pr–H": 2.38, "Pr–Br": 3.05, "H–I": 3.21, "Pr–I": 3.23}, "neighbours": {"Pr1": "3 H at 2.38 Å and 6 I at 3.23 Å [PrH₃I₆ tricapped trigonal prism]", "Pr2": "3 H at 2.38 Å, 3 Br at 3.05 Å and 3 I at 3.24 Å", "H1 and H2": "3 Pr at 2.38 Å", "I1 and I2": "3 Pr at 3.23 Å", "I3": "3 H at 3.21 Å and 3 Pr at 3.24 Å", "Br": "3 Pr at 3.05 Å"}, "lowest_mixture_of_other_formulas": [{"formula": "PrHI2", "space_group": "R3m", "share_of_atoms": 0.75, "formation_energy_eV_per_atom": -1.444, "structure_is_from": "OQMD"}, {"formula": "PrHBr2", "space_group": "P6_3/mmc", "share_of_atoms": 0.25, "formation_energy_eV_per_atom": -1.762, "structure_is_by_analogy": true}], "energy_above_that_mixture_meV_per_atom": 3}, "notes_on_the_results": {"notes": ["Through its 3 H and 6 I, Pr1 shares faces with 6 Pr. Through its 3 H, 3 I and 3 Br, Pr2 shares faces with 6 Pr.", "The strongest bonds, judged by their lengths, form layers, and the shortest contact between those is I–Br at 4.03 Å.", "The formation energy is relative to double hcp Pr, H₂ molecules, solid I₂ and solid Br₂.", "No moments survive from a start with parallel spins.", "The band gap is indirect, from a point near k = (0.03, 0.01, 0) to a point near k = (0.11, 0.12, 0.01). At their nearest, the two edges' k-points lie 0.27 Å⁻¹ apart. The least direct gap lies at a point near k = (0.1, 0, 0). Here k is in the reciprocal axes of the conventional cell.", "In VASP's r²SCAN, the gap with spin–orbit coupling is 3.25 eV, against 3.42 eV without it. Its band edges weren't searched for again with spin–orbit coupling, so its gap with that may be too wide."]}, "run_times": {"relaxation_and_ground_state": ["The learned potential PET-OMat, first guess at the structure, which DFT may not use (8 atoms): 9 s on 4 vCPUs (AMD EPYC).", "Our DFT code, r²SCAN+rVV10 single point (8 atoms, 72 k-points, spin-polarised): 13 s on 4 vCPUs (Intel Xeon).", "Our DFT code, r²SCAN+rVV10 relaxation, 2 runs (8 atoms, 72 k-points): 7 s (2 steps) and 16 s (7 steps) on 4 vCPUs (Intel Xeon).", "Our DFT code, r²SCAN+rVV10 relaxation (8 atoms, 225 k-points, 2 steps): 8 s on 16 vCPUs (Intel Xeon).", "Our DFT code, r²SCAN+rVV10 single point with band energies, 4 runs (8 atoms, 72 k-points): from 9 s (bands at 21 k-points) to 33 s (bands at 59 k-points) on 4 vCPUs (Intel Xeon), summing to 85 s."]}}